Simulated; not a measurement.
{"formula": "Ca2ZnWN4", "space_group": "Pmn2_1", "property": "elastic stiffness", "method": {"name": "r²SCAN, from the stresses under strains of about 1% with the atoms relaxed, at 0 K", "program": "dft", "known_error": "In our tests of r²SCAN on semiconductors and insulators without moments, the bulk modulus was typically 6% from the measured one (167 crystals), and the shear modulus 4%, mostly too high (57)."}, "notes": ["The constants are the independent ones, in Voigt's notation, with x along a and y in the plane of a and b.", "The values leave out spin–orbit coupling.", "The remaining notes are on the crystal's structure and ground state.", "The gap in r²SCAN is typically 20 to 30% too narrow, by our tests."], "caution": "The crystal's structure or ground state is in some doubt; see the notes after the results.", "structure": {"cell": {"a": 6.98, "b": 6.327, "c": 5.475}, "sites": [["Ca", "4b", 0.2477, 0.1827, 0], ["Zn", "2a", 0, 0.3376, 0.4849], ["W", "2a", 0, 0.6608, 0.9805], ["N", "2a", 0, 0.3963, 0.1231], ["N", "2a", 0, 0.6231, 0.6468], ["N", "4b", 0.2292, 0.8104, 0.0544]], "relaxed_in": "r²SCAN", "starting_structure": "a calculated one from the Alexandria database"}, "values": {"bulk_modulus_GPa": null, "shear_modulus_GPa": null, "young_modulus_GPa": null, "poisson_ratio": null, "elastically_stable": false, "elastic_constants_GPa": {"C11": 164, "C12": 73.5, "C13": 72.9, "C22": 171, "C23": 99.8, "C33": 135, "C44": 52.8, "C55": 39.0, "C66": -7.2}, "density_g_per_cm3": 5.29}, "ground_state": {"method": "r²SCAN", "program": "dft", "energy_above_hull_meV_per_atom": 58, "magnetic_order": "none"}, "notes_on_the_results": {"notes": ["The crystal is mechanically unstable, and has no moduli: the strain ε₆ lowers its energy.", "The remaining notes are on the crystal's structure and ground state.", "The crystal lies 58 meV per atom above another structure of this formula, one from our own calculations in space group P2_1/m."]}, "run_times": {"this_property": ["r²SCAN relaxation in a fixed cell for the elastic constants, 7 runs (16 atoms, 72 k-points): from 10 s (3 steps) to 22 s (5 steps) on 16 vCPUs (AMD EPYC), summing to 2.1 min."]}}